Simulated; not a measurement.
{"step": "Al(CH3)Br* → AlBr* + CH3*", "face": "Al₃Ta(110)", "about": "Part of a network of reactions for the thermal atomic layer deposition of Al3Ta on itself. The slab was cut from the crystal at rev-vdW-DF2's lattice (a = 3.846, c = 8.550 Å), and is 8.1 Å thick, with its lowest 57% of atoms held and Al outermost. In rev-vdW-DF2 it had the lowest surface energy of 23 endings of 9 low-index faces that aren't polar, each in its smallest cell, at chemical potentials midway between those of the film's equilibria with its two neighbouring solids. In rev-vdW-DF2's tests of this slab with Cl, CO and an adatom, a finer k-mesh than the energies' moved an energy of adsorption by up to 0.01 eV (0.7%), a wider cell (where the site was the same) by 0.01 eV (0.6%), and more held layers by 0.04 eV (2.3%), where the percentages are of those energies' mean size.", "method": "Plane-wave PAW DFT in our DFT code. rev-vdW-DF2 made the structures and vibrations, from starts that learned potentials proposed, and r²SCAN+rVV10, optB88-vdW and RPBE are single points on those structures. optB88-vdW is close kin to rev-vdW-DF2, so their agreement shows little, and RPBE has no dispersion, so it binds large fragments too weakly. A star marks what is adsorbed. Each fragment is alone in its cell on a clean face, where a film that grows is crowded and rough. Energies are electronic, with no zero-point energy unless they say so. The slab is Al66Ta18, with its lowest 48 atoms held, in a cell of 1.40 nm² by 25 Å, with a dipole correction. Its k-mesh is 2×2 shifted for structures and 3×3 for energies, which are extrapolated from a Gaussian smearing of 0.2 eV. Each energy had a search for lower electronic states. rev-vdW-DF2's also tested for a magnet, and the other methods have spin only where it found one. Wavenumbers are with the slab held still, so by the reduced mass the stretch of a bond to one of its atoms is too low, by up to about half where that atom is much the lighter. Reactants and products are each at their lowest found, and apart, from runs that aren't among those timed here. Atoms count as bonded within 1.22 times the sum of their covalent radii plus 0.1 Å, and hollows of different stacking aren't told apart.", "search": "The learned potential PET-MAD began 18 scans and 40 guesses with the bonds half made, and refined the lowest, which it also tried at 24 other places. Another learned potential climbed from 32 copies of the lowest tops. DFT tried 3 of the lowest paths, and a lower one may exist. Moves between sites and conformers are taken to be faster than the step. One calculator jumped between all these structures, which is the likely cause of any warning on its trajectory's energy.", "known_errors": ["Against 15 barriers of small molecules on Ru, Rh, Ir and NiAl, derived from measurements (three are those of functionals that match molecular beams, one of them RPBE), the mean absolute error was 0.41 eV (46% of the mean size) in rev-vdW-DF2, 0.50 (55%) in r²SCAN+rVV10, 0.35 (39%) in optB88-vdW and 0.16 (18%) in RPBE. On average rev-vdW-DF2 put the 7 from the gas 0.56 eV (77%) too low, the 5 splittings on the surface 0.29 eV (31%) too low and the 3 recombinations 0.28 eV (22%) too high. In rev-vdW-DF2, 29 differences between them of over 0.2 eV (0.87 on average) were 58% off, and 86% had the right sign. So rev-vdW-DF2 missed our pass mark (0.2 eV and 25%, with differences under 50% off and 85% right in sign). RPBE met it. Trends between faces are barely tested. No measured case had a halogen, a precursor or a large ligand, or was on Mo or a silicide.", "In all 26 whole reactions that were checked against tabulated enthalpies (of metal halides, carbonyls and RuO₄), all four methods put the way from the gaseous precursor to the film too far uphill, by a mean 1.6 to 1.9 eV a molecule (47% to 57% of the mean size). Their spread doesn't show this error, and how it's shared among the steps is unknown.", "A random 162 steps were searched again on PET-MAD alone, about three times as hard and from another seed. In rev-vdW-DF2 its top was over 0.1 eV lower (about 14% of a typical barrier) in 24, and that much higher in 11. Only 10 of the lower ones were converged saddles that lead to the products, and those were at most 0.5 eV lower.", "As a test of the program alone, VASP made r²SCAN+rVV10 single points on the same structures for 1099 steps of smaller fragments without spin. Its barriers differed from our DFT code's by a mean 0.004 eV (0.6% of their mean size), and by at most 0.03."], "outcome": "The top is a saddle that was converged on DFT's forces, with a negative curvature along its mode. DFT relaxations from its two sides gave the structures before and after it. Those could stop at 0.05 eV/Å, so either may be a shelf and no true minimum.", "top_above_the_reactants_eV": {"rev-vdW-DF2": 0.74, "r²SCAN+rVV10": 0.78, "optB88-vdW": 0.72, "RPBE": 0.62, "range": "0.16 eV, 22% of their mean size (0.06 eV without RPBE)"}, "reaction_energy_eV": {"rev-vdW-DF2": 0.65, "r²SCAN+rVV10": 0.84, "optB88-vdW": 0.61, "RPBE": 0.63, "range": "0.23 eV, 34% of their mean size (0.23 eV without RPBE)", "signs": "agree"}, "rates": {"about": "By transition-state theory, at kT/h over the highest in free energy of the top and the two sides, with no tunnelling, diffusion or count of equivalent paths. Where two fragments meet, a constant is per site, and is to be multiplied by both coverages. The adsorbate's atoms vibrate harmonically on a rigid slab, with imaginary modes and those under 50 cm⁻¹ raised to that, which understates the entropy of what is loosely bound.", "°C": [200, 300, 400], "forward": {"rev-vdW-DF2_zero_point_change_to_the_top_eV": -0.01, "rev-vdW-DF2_prefactor_over_the_top_at_300_°C_per_s": "3.4e+12", "log10_rate_constant_per_s": {"rev-vdW-DF2": [4.8, 6.2, 7.1], "r²SCAN+rVV10": [4.1, 5.8, 6.8], "optB88-vdW": [5.0, 6.3, 7.3], "RPBE": [6.1, 7.2, 8.0], "range": [2.0, 1.4, 1.2], "range_without_RPBE": [0.9, 0.5, 0.5]}}, "backward": {"rev-vdW-DF2_zero_point_change_to_the_top_eV": -0.01, "rev-vdW-DF2_prefactor_over_the_top_at_300_°C_per_s": "3.1e+12", "log10_rate_constant_per_s": {"rev-vdW-DF2": [11.6, 11.8, 11.9], "r²SCAN+rVV10": [13.0, 13.0, 13.0], "optB88-vdW": [11.4, 11.6, 11.7], "RPBE": [12.7, 12.7, 12.7], "range": [1.6, 1.4, 1.3], "range_without_RPBE": [1.6, 1.4, 1.3]}}}, "in_rev-vdW-DF2": {"apart": {"Al(CH3)Br*": "Al to 4 Al and 1 Ta; Br to 1 Al", "AlBr*": "Al to 4 Al and 1 Ta", "CH3*": "C to 1 Al"}, "along_the_path": {"before": {"eV_against_the_top_on_the_structures_mesh": -0.74, "parting_Al1–C3_Å": 1.97, "bonded": "Al to 4 Al and 1 Ta; Br to 1 Al"}, "top": {"eV_against_the_top_on_the_structures_mesh": 0.0, "parting_Al1–C3_Å": 4.12, "bonded": "Al to 5 Al and 1 Ta; C to 1 Al"}, "after": {"eV_against_the_top_on_the_structures_mesh": -0.01, "parting_Al1–C3_Å": 4.51, "bonded": "Al to 5 Al; C to 1 Al"}}, "at_the_top": {"bonds_to_the_slab_Å": {"Al1–Al(s)": [2.61, 2.62, 2.62, 3.15, 3.17], "Al1–Ta(s)": [3.09], "C3–Al(s)": [2.0]}, "own_bonds_Å": {"Al1–Br2": 2.3, "C3–H4": 1.1, "C3–H5": 1.1, "C3–H6": 1.1}, "bader_charge_e": -0.98, "bader_charges_e": {"Al1": 0.49, "Br2": -0.76, "C3": -0.69, "H4": -0.01, "H5": -0.01, "H6": -0.01}, "work_function_eV": {"clean": 4.01, "with_it": 4.55}, "d_band_centre_of_the_bonded_atoms_when_clean_eV": 0.47, "largest_move_of_a_slab_atom_Å": 0.34, "wavenumbers_cm-1": "21 26 52 61 75 111 121 209 417 461 595 641 1157 1389 1393 2915 2984 3002", "structure_Å": "Al1 0.00 0.00 1.19; Br2 -0.26 -0.08 3.47; C3 3.27 -2.23 2.32; H4 2.23 -2.26 2.70; H5 3.81 -3.09 2.73; H6 3.72 -1.31 2.73; Ta(s) 1.95 0.00 -1.20; Al(s) -0.78 0.00 -1.31; Al(s) -2.04 -2.13 0.04; Al(s) 0.65 2.24 0.01; Al(s) 0.63 -2.22 -0.04; Al(s) -2.04 2.12 0.05; Al(s) 3.39 -2.21 0.33"}}, "notes": ["In r²SCAN+rVV10 the top lies below the reactants or the products, so the barrier is only the rise to the higher of those."], "doubts": ["Some of these results are doubtful; see the notes after them."], "notes_on_the_results": {"doubts": ["AlBr* moves an atom of the slab by 0.83 Å, so it doesn't simply lie on the face as that was cut.", "On a rigid slab the saddle has no imaginary mode, so its lowest one is left out of the rates."]}, "run_times": ["a search for a fragment's poses with the learned potential PET-MAD (90 atoms): 416 s on 16 vCPUs (AMD EPYC).", "a search for a step's saddles with the learned potential PET-MAD (90 atoms): 1,216 s on 16 vCPUs (Intel Xeon).", "rev-vdW-DF2 search for a saddle and its ends in our DFT code, with the learned potential PET-MAD choosing the steps, 2 runs (90 atoms): 458 to 7,511 s each on 16 vCPUs (AMD EPYC, Intel Xeon).", "rev-vdW-DF2 relaxation of a slab in our DFT code (84 atoms): 35 s on 16 vCPUs (AMD EPYC).", "rev-vdW-DF2 single point on a slab in our DFT code, with a search for lower electronic states, 3 runs (84 to 90 atoms): 18 to 369 s each on 16 vCPUs (AMD EPYC).", "r²SCAN+rVV10 single point on a slab in our DFT code, with a search for lower electronic states, 2 runs (84 to 90 atoms): 126 to 203 s each on 16 vCPUs (AMD EPYC, Intel Xeon).", "optB88-vdW single point on a slab in our DFT code, with a search for lower electronic states, 2 runs (84 to 90 atoms): 29 to 106 s each on 16 vCPUs (AMD EPYC).", "RPBE single point on a slab in our DFT code, with a search for lower electronic states, 2 runs (84 to 90 atoms): 28 to 42 s each on 16 vCPUs (AMD EPYC, Intel Xeon).", "searches for saddles and their ends with a learned potential, and not DFT (90 atoms): 28 s on one shared H100.", "rev-vdW-DF2 force constants of an adsorbate by finite differences in our DFT code (90 atoms): 775 s on 16 vCPUs (Intel Xeon)."]}